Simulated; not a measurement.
{"formula": "LaCu6Al5", "space_group": "Fddd", "property": "relaxed structure and formation energy", "method": {"name": "r²SCAN", "program": "dft", "known_error": "On alloys and other crystals with few anions or none in our tests, it missed measured formation enthalpies by 0.05 eV per atom and volumes by 1.5% on average. Its competing phases and elements may have used any of our builds. Put on one zero, their energies agreed within 0.13 meV per atom in nine of ten, but about one magnetic run in fifty ended in another state."}, "notes": ["A learned potential took the relaxation's first steps, and DFT finished it. No distortion of lower symmetry was looked for, except any that an order of spins or orbitals brings, so the crystal may be unstable against one.", "The hull is built from a list of measured and predicted phases of these elements, in the same method. Most of those were relaxed by a learned potential and then loosely by DFT, which in a few left the potential's cell as it was.", "In our tests the cohesive energies of 22 transition metals missed by 0.4 eV per atom on average, and a compound carries its elements' errors in proportion.", "The states at the Fermi level are averaged over about 0.1 eV.", "A label such as Cu1 counts that element's sites, in the structure's order.", "The formation energy is relative to double hcp La, fcc Cu and fcc Al.", "Our list of phases has no other structure of this formula, so none was compared."], "values": {"formation_energy_eV_per_atom": -0.407, "energy_above_hull_meV_per_atom": 0, "cohesive_energy_eV_per_atom": 4.18, "band_gap_eV": 0.0, "states_at_fermi_level_per_eV_per_atom": 0.2, "unenhanced_sommerfeld_coefficient_mJ_per_K2_per_mol_of_atoms": 0.48, "density_g_per_cm3": 6.13, "volume_Å3_per_atom": 14.79, "magnetic_order": "none", "dimensions_of_bonding": 3, "is_polar": false, "nearest_neighbours_Å": {"Cu–Al": 2.49, "Cu–Cu": 2.51, "La–Cu": 3.18}, "neighbours": {"La": "12 Cu (4 at 3.18, 4 at 3.43 and 4 at 3.59 Å) and 10 Al (4 at 3.23, 4 at 3.26 and 2 at 3.30 Å)", "Cu1": "6 Al (2 at 2.49, 2 at 2.53 and 2 at 2.72 Å), 4 Cu (2 at 2.51 and 2 at 2.53 Å) and 2 La at 3.59 Å", "Cu2": "4 Cu at 2.51 to 2.74 Å, 6 Al at 2.55 to 2.76 Å and 2 La at 3.18 and 3.43 Å", "Al1": "8 Cu (4 at 2.72 and 4 at 2.73 Å), 4 Al at 2.84 Å and 2 La at 3.30 Å", "Al2": "7 Cu at 2.49 to 2.76 Å, 3 Al (1 at 2.67, 1 at 2.84 and 1 at 2.86 Å) and 2 La at 3.23 and 3.26 Å"}, "lowest_mixture_of_other_formulas": [{"formula": "Cu9Al4", "space_group": "P-43m", "share_of_atoms": 0.456, "formation_energy_eV_per_atom": -0.23, "structure_is_from": "the Materials Project"}, {"formula": "LaCu2Al3", "space_group": "P6/mmm", "share_of_atoms": 0.447, "formation_energy_eV_per_atom": -0.484, "structure_is_by_analogy": true}, {"formula": "LaCu4Al6", "space_group": "P-6m2", "share_of_atoms": 0.097, "formation_energy_eV_per_atom": -0.371, "structure_is_from": "Alexandria"}], "energy_above_that_mixture_meV_per_atom": -49}, "structure": {"origin_choice": 2, "cell": {"a": 6.608, "b": 14.378, "c": 14.941}, "sites": [["La", "8a", 0.125, 0.125, 0.125], ["Cu", "16d", 0.5, 0.5, 0.5], ["Cu", "32h", 0.0635, 0.0392, 0.3372], ["Al", "8b", 0.125, 0.125, 0.625], ["Al", "32h", 0.0702, 0.3322, 0.0391]], "relaxed_in": "r²SCAN", "before_relaxation": {"source": "a guess, made by putting other elements into another crystal's structure, and relaxing or resizing it with learned potentials", "space_group": "Fddd", "origin_choice": 2, "cell": {"a": 6.602, "b": 14.255, "c": 14.948}, "sites": [["La", "8a", 0.125, 0.125, 0.125], ["Cu", "16d", 0.5, 0.5, 0.5], ["Cu", "32h", 0.0619, 0.0392, 0.3379], ["Al", "8b", 0.125, 0.125, 0.625], ["Al", "32h", 0.0713, 0.3315, 0.0394]]}}, "notes_on_the_results": {"notes": ["The relaxed crystal is itself among the listed phases, one built by analogy with a form of UCu₆Al₅.", "No lower state came from starting with parallel spins."]}, "run_times": {"relaxation_and_ground_state": ["The learned potential PET-MAD, first guess at the structure, which DFT may not use (24 atoms): 11 s on 4 vCPUs (AMD EPYC).", "r²SCAN single point, 2 runs (24 atoms): 19 s (96 k-points, light settings) and 45 s (32 k-points, spin-polarised) on 4 vCPUs (Intel Xeon).", "r²SCAN single point, 3 runs (24 atoms): from 8 s to 21 s (both of those: 96 k-points, spin-polarised, light settings) on 16 vCPUs, summing to 42 s.", "r²SCAN relaxation, 2 runs (24 atoms): 9 s (108 k-points, 5 steps) and 42 s (256 k-points, 3 steps) on 16 vCPUs.", "r²SCAN single point with band energies (24 atoms, 160 k-points, bands at 124 k-points): 46 s on 16 vCPUs (Intel Xeon).", "Together these used 42 vCPU-minutes."]}}